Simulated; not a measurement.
{"formula": "YZr5", "space_group": "Cm", "property": "plasma frequency and Fermi velocity", "method": {"name": "r²SCAN", "program": "The DFT code and BoltzTraP2 26.3.1", "known_error": "In our tests on 28 metals, its plasma frequencies missed the measured ones by 13% in the median and were mostly too high, most of all in the magnets Fe and FeSn, at 1.7 and 2.6 times the measured."}, "notes": ["BoltzTraP2 interpolated the bands from 1006 irreducible k-points. The sums over the Fermi surface are at 300 K, without spin–orbit coupling. The plasma frequency is Drude's, unscreened. All electrons are taken to have one mean free path λ, which isn't calculated. Correlations that make electrons heavier are left out."], "caution": "The crystal's structure or ground state is in some doubt; see the notes after the results.", "structure": {"cell": {"a": 11.91, "b": 3.295, "c": 7.741, "beta": 103.21}, "sites": [["Y", "2a", 0, 0, 0], ["Zr", "2a", 0.0526, 0, 0.6057], ["Zr", "2a", 0.3259, 0, 0.659], ["Zr", "2a", 0.3879, 0, 0.2863], ["Zr", "2a", 0.6686, 0, 0.3381], ["Zr", "2a", 0.7257, 0, 0.9435]], "relaxed_in": "r²SCAN", "starting_structure": "a calculated one from the Alexandria database"}, "values": {"plasma_frequency_eV": 3.02, "rms_fermi_velocity_1e5_m_per_s": 3.59, "resistivity_times_mean_free_path_1e-16_ohm_m2": 21.0, "lowest_plasma_frequency_eV": 2.74, "highest_plasma_frequency_eV": 3.42, "resistivity_times_mean_free_path_along_best_axis_1e-16_ohm_m2": 16.9, "resistivity_times_mean_free_path_along_worst_axis_1e-16_ohm_m2": 24.0}, "ground_state": {"method": "r²SCAN", "program": "dft", "energy_above_hull_meV_per_atom": 64, "magnetic_order": "none"}, "notes_on_the_results": {"notes": ["The plasma frequency is 3.42 eV along b, 2.84 at 17° from [101] and 2.74 at 8° from [10−1], with a root mean square of 3.02. On their own k-mesh, these sums have 0.66 states per eV and atom at the Fermi level.", "The resistivity times λ is 16.9 × 10⁻¹⁶ Ω m² along b, 23.7 at 2° from the normal to the bc plane and 24.0 at 2° from c, with a harmonic mean of 21.0.", "The remaining notes are on the crystal's structure and ground state.", "Another structure of this formula, one from OQMD in space group P-62m, lies 16 meV per atom below the crystal."]}, "run_times": {"this_property": ["r²SCAN single point with band energies, 5 runs (6 atoms, 375 k-points): from 7 s (bands at 138 k-points) to 20 s (bands at 320 k-points) on 16 vCPUs, summing to 66 s.", "BoltzTraP2, band interpolation and Boltzmann transport, 3 runs (6 atoms, 6 bands): from 4 s (138 irreducible k-points) to 7 s (1,006 irreducible k-points) on 4 vCPUs (AMD EPYC), summing to 15 s.", "Together these used 19 vCPU-minutes."]}}